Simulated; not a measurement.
{"material": "amorphous SiO₂/largely crystalline HfO₂ with an oxide layer of 75% Nb and 25% Lu", "family": "dipole layers between amorphous silica and largely crystalline hafnia", "design": {"dopant": "Lu", "codopant": "Nb", "share": 75}, "added_cations_1e14_per_cm2": {"Lu": 1.81, "Nb": 5.44}, "method": "Learned potentials made this structure. NEP89 quenched the two films, and PET-MAD relaxed them, and then, with every mass set to 25 u, melted the middle of the stack at 5000 K, held it at 3200 K for 4.5 ps, cooled it to 1400 K in 9 ps and then to 100 K, and relaxed it. r²SCAN at 500 eV (PAW, Γ point, dipole correction) then relaxed it for up to 12 steps, towards 0.12 eV/Å. Atoms tagged 0 stayed where the potentials put them, and those tagged 2 moved as one body. The undoped stacks' and crystalline oxides' values were calculated beforehand in the DFT code, with the same PAW files. A threshold shift is the vacuum step of a blank, which is the same stack with a layer of HfO₂, less this stack's.", "check_against_measurements": "This method missed its check: for six elements, differences between mean shifts were 0.32 V off, where 0.25 was allowed and predicting no change gives 0.44. That supports a large change's direction, and not its size. The other quantities are unchecked. No measured shift was compared for Lu. No measured shift was compared for Nb.", "limits": "There is no silicon channel, gate metal or fixed charge, and the layer was put at the interface by hand. The potentials have no explicit long-range electrostatics. PET-MAD's energies favour large dipoles more than r²SCAN's do, so it probably exaggerates differences between layers. The slab's free faces can set its gap. The melt's height is fixed by an assumed volume for each oxide, which the added thickness mostly repeats.", "note": "This is one small glass. Its step scatters from glass to glass by 0.6 to 1.2 V, depending on the layer, so only the mean of many is a prediction. A state's shares are as the DFT code divides it among the atoms, and another division would give other shares.", "zero_of_the_shifts": "The blank only adds HfO₂ to HfO₂, which should shift nothing, yet its vacuum step lies 0.26 ± 0.05 V from that of the stack with no layer, for an unknown cause. So the zero of these shifts is unsure by about that much, and those from the blank were mostly more negative than the measured ones. This layer's mean shift is negative from the blank and positive from the stack with no layer, so the calculation doesn't show which way it moves a threshold.", "threshold_shift_of_all_cells_V": {"mean": -0.07, "standard_error": 0.066, "cells": 128, "mean_from_the_stack_with_no_layer": 0.194}, "r2SCAN": {"vacuum_step_hafnia_less_silica_eV": -1.538, "slab_gap_eV": 3.266, "highest_filled_state_shares": {"O": 0.93, "Si": 0.0, "Hf": 0.04, "Nb": 0.0, "Lu": 0.03}, "lowest_empty_state_shares": {"O": 0.32, "Si": 0.01, "Hf": 0.03, "Nb": 0.64, "Lu": 0.0}, "threshold_shift_V": 0.562, "largest_force_left_eV_per_angstrom": 0.105, "dopants": {"Lu": {"effective_coordination_number": 4.7, "oxygen_bond_angstrom": 2.177, "share_of_its_oxygens_on_Si": 0.38, "share_of_its_oxygens_on_Hf": 0.5}, "Nb": {"effective_coordination_number": 4.61, "oxygen_bond_angstrom": 1.917, "share_of_its_oxygens_on_Si": 0.17, "share_of_its_oxygens_on_Hf": 0.66}}, "Si_O_Si_bridges": 44, "oxygens_on_one_Si": 8, "O_O_bonds": 0}, "structure_from_the_learned_potentials": {"cell_angstrom": [10.5, 10.5, 30.0], "elements": "O O O O O O Si O Si Si Si O O O O O Si Si Si O O O O O O Si Si Si O O O Si O O O O Si O O O O Si O O O O Si Si O O Si Si O O Si O O O O O Si Si Si Si O O O Si O O O Si O O Hf O O Hf O Hf O O O Hf O Hf O O O O Hf O Hf Hf Hf Hf O O O O O O Hf O O O Hf O Hf O O O O Hf O O Hf Hf O O O Hf O O Hf O Hf O O O Hf Hf O O O Hf Hf O O O O Hf O O O O O Nb O Nb O Nb O O O O Lu O O O O O Nb O O O Lu O Nb Nb", "tags": "10111001101101000101001001100010000101111001000010001111001111100101010121112212222122111221211121121122211112112222121221122112211122122111222111111111111111111111111111", "positions_angstrom": [[7.878, 2.344, 10.34], [5.072, 6.774, 6.653], [5.648, 5.911, 9.993], [4.915, 3.218, 19.573], [9.288, 8.421, 10.299], [7.881, 7.636, 6.316], [1.552, 8.604, 6.658], [6.741, 8.245, 10.979], [4.102, 5.489, 10.008], [4.148, 9.952, 6.491], [8.007, 9.24, 10.823], [3.534, 6.486, 11.237], [2.979, 3.093, 6.56], [3.849, 2.143, 12.576], [3.766, 5.393, 8.383], [9.77, 1.144, 8.748], [4.413, 2.364, 6.792], [6.04, 7.766, 14.492], [8.202, 1.289, 9.151], [3.848, 4.006, 10.616], [1.189, 4.68, 8.142], [5.832, 3.13, 6.484], [3.524, 1.612, 15.865], [2.469, 7.542, 7.523], [9.342, 5.638, 5.595], [0.554, 7.018, 13.079], [4.362, 0.662, 11.991], [9.357, 4.074, 6.041], [6.7, 7.83, 8.507], [0.802, 9.751, 7.522], [0.931, 6.93, 9.894], [0.252, 5.694, 9.003], [4.373, 0.968, 5.943], [9.897, 6.681, 8.003], [2.63, 5.498, 6.06], [8.074, 6.134, 10.389], [3.447, 0.871, 8.945], [1.145, 0.97, 14.109], [0.897, 9.78, 10.034], [8.478, 4.121, 12.112], [10.131, 5.994, 12.264], [7.42, 2.819, 6.764], [1.883, 1.278, 8.762], [4.653, 7.197, 13.787], [0.444, 3.66, 5.954], [4.423, 2.023, 8.38], [1.805, 4.212, 6.685], [0.62, 0.262, 8.761], [4.747, 4.687, 17.479], [3.784, 10.035, 8.083], [9.432, 7.019, 6.462], [6.34, 7.835, 6.93], [3.526, 10.196, 12.977], [10.062, 4.677, 10.032], [6.798, 7.004, 9.927], [2.105, 6.591, 13.509], [8.34, 2.939, 5.355], [7.462, 1.465, 7.697], [6.084, 9.402, 14.299], [3.869, 0.563, 10.468], [4.422, 3.575, 12.086], [9.138, 5.263, 11.229], [3.609, 6.308, 12.888], [3.541, 6.37, 7.108], [8.438, 3.956, 7.44], [7.676, 10.388, 9.759], [2.795, 9.296, 5.786], [7.514, 2.867, 11.857], [5.598, 9.187, 6.366], [8.426, 9.749, 12.319], [0.24, 7.899, 5.919], [0.388, 8.336, 10.55], [7.707, 3.083, 22.626], [8.239, 7.14, 18.555], [10.058, 8.057, 18.968], [7.766, 9.958, 18.083], [7.706, 10.084, 22.627], [3.868, 1.329, 23.124], [4.487, 9.08, 18.145], [1.203, 6.578, 24.219], [7.751, 1.331, 24.584], [10.235, 6.58, 22.825], [10.234, 3.08, 22.827], [6.753, 3.115, 20.568], [2.498, 4.829, 24.595], [1.203, 3.078, 24.219], [8.406, 4.789, 16.33], [4.137, 0.98, 18.454], [9.396, 1.148, 21.127], [7.75, 4.83, 24.582], [6.458, 3.078, 24.213], [3.713, 8.3, 20.983], [9.12, 4.829, 23.111], [2.652, 10.038, 17.684], [2.859, 3.03, 20.457], [7.925, 10.333, 20.205], [0.057, 1.328, 24.639], [1.21, 4.327, 20.42], [7.178, 4.554, 18.91], [5.311, 1.328, 24.645], [9.991, 10.121, 19.218], [9.783, 8.377, 16.849], [1.204, 10.078, 24.219], [0.056, 4.83, 24.641], [2.457, 6.582, 22.638], [1.183, 1.834, 20.388], [10.068, 3.086, 20.304], [8.915, 4.736, 20.98], [4.538, 10.208, 20.127], [10.233, 10.078, 22.828], [5.935, 0.491, 12.225], [2.426, 10.167, 19.677], [4.981, 10.078, 22.832], [6.457, 6.577, 24.213], [2.498, 1.332, 24.596], [5.31, 8.327, 24.644], [2.279, 6.916, 20.577], [9.121, 1.329, 23.112], [3.606, 4.944, 20.99], [2.456, 3.083, 22.636], [7.708, 6.582, 22.626], [7.628, 6.286, 20.395], [10.167, 3.816, 18.357], [2.498, 8.331, 24.593], [3.87, 8.328, 23.122], [0.851, 8.338, 20.776], [4.413, 2.636, 17.405], [5.31, 4.828, 24.644], [7.75, 8.33, 24.581], [6.4, 2.63, 16.987], [0.824, 10.37, 20.813], [6.355, 8.386, 18.071], [0.056, 8.327, 24.641], [4.981, 3.078, 22.832], [3.07, 6.088, 18.887], [6.458, 10.077, 24.214], [9.121, 8.328, 23.111], [8.272, 2.421, 19.4], [3.775, 1.34, 21.125], [8.726, 8.289, 20.815], [4.982, 6.578, 22.83], [3.868, 4.828, 23.123], [2.456, 10.084, 22.637], [6.146, 5.022, 21.027], [0.776, 0.289, 16.953], [7.371, 7.048, 13.981], [9.016, 1.83, 16.986], [1.268, 4.841, 18.279], [2.584, 3.384, 18.363], [4.808, 5.242, 19.238], [6.347, 1.089, 20.588], [7.417, 0.098, 13.602], [6.296, 9.148, 20.048], [2.635, 9.348, 15.639], [0.532, 6.345, 19.273], [8.557, 10.397, 15.147], [8.523, 6.806, 15.708], [6.011, 3.426, 11.925], [1.579, 8.376, 18.015], [4.007, 4.74, 13.135], [5.852, 6.81, 19.271], [1.28, 5.622, 16.633], [2.714, 0.449, 14.544], [0.745, 8.314, 12.13], [10.346, 7.271, 14.502], [7.817, 1.911, 13.146], [1.308, 7.66, 16.039], [6.302, 7.629, 16.159], [9.439, 0.055, 16.906], [7.99, 3.455, 17.508]]}, "structure_after_r2SCAN": {"cell_angstrom": [10.5, 10.5, 30.0], "elements": "O O O O O O Si O Si Si Si O O O O O Si Si Si O O O O O O Si Si Si O O O Si O O O O Si O O O O Si O O O O Si Si O O Si Si O O Si O O O O O Si Si Si Si O O O Si O O O Si O O Hf O O Hf O Hf O O O Hf O Hf O O O O Hf O Hf Hf Hf Hf O O O O O O Hf O O O Hf O Hf O O O O Hf O O Hf Hf O O O Hf O O Hf O Hf O O O Hf Hf O O O Hf Hf O O O O Hf O O O O O Nb O Nb O Nb O O O O Lu O O O O O Nb O O O Lu O Nb Nb", "tags": "10111001101101000101001001100010000101111001000010001111001111100101010121112212222122111221211121121122211112112222121221122112211122122111222111111111111111111111111111", "positions_angstrom": [[7.807, 2.326, 10.326], [5.072, 6.774, 6.653], [5.51, 6.002, 10.083], [4.305, 3.199, 19.321], [9.269, 8.367, 10.25], [7.881, 7.636, 6.316], [1.552, 8.604, 6.658], [6.731, 8.24, 10.963], [4.003, 5.482, 10.011], [4.148, 9.952, 6.491], [8.006, 9.212, 10.766], [3.295, 6.418, 11.195], [2.979, 3.093, 6.56], [3.725, 2.133, 12.546], [3.766, 5.393, 8.383], [9.77, 1.144, 8.748], [4.413, 2.364, 6.792], [5.761, 7.761, 14.319], [8.202, 1.289, 9.151], [3.804, 3.974, 10.572], [1.189, 4.68, 8.142], [5.832, 3.13, 6.484], [2.932, 1.494, 15.73], [2.469, 7.542, 7.523], [9.342, 5.638, 5.595], [0.358, 7.004, 13.034], [4.224, 0.653, 11.985], [9.357, 4.074, 6.041], [6.7, 7.83, 8.507], [0.802, 9.751, 7.522], [0.931, 6.926, 9.88], [0.252, 5.694, 9.003], [4.373, 0.968, 5.943], [9.897, 6.681, 8.003], [2.63, 5.498, 6.06], [7.972, 6.06, 10.282], [3.447, 0.871, 8.945], [0.734, 0.773, 13.753], [0.873, 9.772, 10.031], [8.397, 4.098, 12.067], [9.977, 6.02, 12.156], [7.42, 2.819, 6.764], [1.883, 1.278, 8.762], [4.362, 7.218, 13.663], [0.444, 3.66, 5.954], [4.423, 2.023, 8.38], [1.805, 4.212, 6.685], [0.62, 0.262, 8.761], [4.159, 4.644, 17.212], [3.784, 10.035, 8.083], [9.432, 7.019, 6.462], [6.34, 7.835, 6.93], [3.347, 10.159, 12.896], [10.02, 4.662, 9.988], [6.725, 7.002, 9.92], [1.857, 6.459, 13.485], [8.34, 2.939, 5.355], [7.462, 1.465, 7.697], [5.861, 9.378, 14.117], [3.804, 0.534, 10.454], [4.329, 3.553, 12.059], [9.034, 5.22, 11.144], [3.36, 6.245, 12.836], [3.541, 6.37, 7.108], [8.438, 3.956, 7.44], [7.687, 10.365, 9.71], [2.795, 9.296, 5.786], [7.423, 2.847, 11.841], [5.598, 9.187, 6.366], [8.384, 9.754, 12.25], [0.24, 7.899, 5.919], [0.365, 8.322, 10.53], [7.077, 3.074, 22.376], [7.687, 7.082, 18.363], [9.491, 8.02, 18.821], [7.224, 9.911, 17.91], [7.076, 10.075, 22.376], [3.238, 1.32, 22.873], [3.992, 9.069, 17.932], [0.573, 6.569, 23.968], [7.12, 1.322, 24.333], [9.605, 6.571, 22.574], [9.604, 3.071, 22.576], [6.128, 3.093, 20.33], [1.868, 4.82, 24.344], [0.573, 3.069, 23.969], [7.873, 4.709, 16.12], [3.636, 0.955, 18.259], [8.791, 1.131, 20.89], [7.12, 4.821, 24.331], [5.827, 3.068, 23.963], [3.132, 8.278, 20.738], [8.49, 4.82, 22.861], [2.188, 10.054, 17.48], [2.252, 3.0, 20.209], [7.344, 10.323, 19.981], [-0.573, 1.319, 24.389], [0.604, 4.291, 20.164], [6.551, 4.49, 18.669], [4.681, 1.318, 24.394], [9.464, 10.108, 18.99], [9.338, 8.337, 16.73], [0.573, 10.068, 23.969], [-0.574, 4.82, 24.39], [1.827, 6.573, 22.387], [0.574, 1.822, 20.161], [9.448, 3.061, 20.094], [8.303, 4.726, 20.734], [4.007, 10.184, 19.935], [9.603, 10.069, 22.578], [5.804, 0.51, 12.163], [1.893, 10.196, 19.467], [4.351, 10.069, 22.581], [5.827, 6.568, 23.962], [1.868, 1.323, 24.345], [4.68, 8.318, 24.394], [1.709, 6.904, 20.289], [8.49, 1.32, 22.861], [2.987, 4.94, 20.724], [1.825, 3.074, 22.386], [7.078, 6.573, 22.376], [7.002, 6.265, 20.171], [9.547, 3.768, 18.147], [1.868, 8.322, 24.343], [3.24, 8.319, 22.871], [0.279, 8.316, 20.566], [3.868, 2.59, 17.178], [4.68, 4.819, 24.394], [7.119, 8.321, 24.33], [5.831, 2.568, 16.72], [0.308, 10.348, 20.595], [5.843, 8.361, 17.864], [-0.574, 8.318, 24.391], [4.351, 3.069, 22.581], [2.479, 6.037, 18.596], [5.827, 10.068, 23.963], [8.491, 8.319, 22.86], [7.659, 2.382, 19.185], [3.185, 1.335, 20.888], [8.158, 8.281, 20.6], [4.352, 6.568, 22.579], [3.238, 4.819, 22.872], [1.825, 10.075, 22.387], [5.527, 4.995, 20.786], [0.33, 0.304, 16.778], [7.079, 7.002, 13.828], [8.477, 1.763, 16.832], [0.663, 4.751, 18.054], [1.991, 3.315, 18.124], [4.217, 5.206, 18.968], [5.744, 1.057, 20.351], [7.253, 0.05, 13.468], [5.745, 9.091, 19.868], [2.167, 9.261, 15.468], [-0.031, 6.315, 19.013], [8.26, 10.291, 15.056], [8.167, 6.744, 15.584], [5.922, 3.411, 11.929], [1.14, 8.371, 17.914], [3.86, 4.709, 13.094], [5.261, 6.773, 19.019], [0.628, 5.509, 16.404], [2.274, 0.322, 14.338], [0.675, 8.304, 12.12], [10.036, 7.292, 14.384], [7.72, 1.87, 13.106], [0.913, 7.578, 15.995], [5.944, 7.594, 15.978], [9.016, 0.015, 16.821], [7.418, 3.384, 17.286]]}, "run_times": ["melt and quench of 2 cells with the learned potential PET-MAD, 64 runs (170 atoms): 2,197 to 5,024 s each on 4 vCPUs (AMD EPYC, Intel Xeon).", "r²SCAN relaxation, 128 runs (170 atoms): 110 to 1,292 s each on 16 vCPUs (AMD EPYC, Intel Xeon).", "HSE06 single point, 4 runs (170 atoms): 473 to 808 s each on 16 vCPUs (AMD EPYC, Intel Xeon)."]}